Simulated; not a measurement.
{"formula": "FeNi14Si", "space_group": "P4/mmm", "property": "relaxed structure and formation energy", "method": {"name": "r²SCAN", "program": "dft", "known_error": "On magnetic metals in our tests, it missed measured formation enthalpies by 0.08 eV per atom and volumes by 2% on average. Its competing phases and elements may have used any of our builds. Put on one zero, their energies agreed within 0.13 meV per atom in nine of ten, but about one magnetic run in fifty ended in another state."}, "notes": ["A learned potential took the relaxation's first steps, and DFT finished it. No distortion of lower symmetry was looked for, except any that an order of spins or orbitals brings, so the crystal may be unstable against one.", "The hull is built from a list of measured and predicted phases of these elements, in the same method. Most of those were relaxed by a learned potential and then loosely by DFT, which in a few left the potential's cell as it was.", "In our tests the cohesive energies of 22 transition metals missed by 0.4 eV per atom on average, and a compound carries its elements' errors in proportion.", "The states at the Fermi level are averaged over about 0.1 eV.", "A label such as Ni1 counts that element's sites, in the structure's order.", "The formation energy is relative to ferromagnetic bcc Fe, ferromagnetic fcc Ni and diamond Si.", "Our list of phases has no other structure of this formula, so none was compared.", "r²SCAN puts the magnetic metals Cr, Fe and Co too low in energy beside many of their compounds, so one that has been made can seem unstable, most of all where that element is among its competing phases. In our tests, the formation energies of CoSb, Co₂P, Zr₂Co, HfCo₂, FeGe, FeSi and Cr₃Si lay about 0.1 to 0.2 eV per atom above measured ones, but those of Pt's alloys with Cr or Fe (CrPt₃, FePt, FePt₃ and Fe₃Pt) lay about as far below.", "r²SCAN can give a metal moments that are too large, or that the real one lacks, and can choose the wrong order."], "structure": {"cell": {"a": 4.937, "c": 6.948}, "sites": [["Fe", "1a", 0, 0, 0], ["Ni", "1b", 0, 0, 0.5], ["Ni", "1d", 0.5, 0.5, 0.5], ["Ni", "2e", 0, 0.5, 0.5], ["Ni", "2f", 0, 0.5, 0], ["Ni", "8r", 0.2516, 0.2516, 0.2494], ["Si", "1c", 0.5, 0.5, 0]], "relaxed_in": "r²SCAN", "before_relaxation": {"source": "a calculated one from the Alexandria database", "space_group": "P4/mmm", "cell": {"a": 4.997, "c": 6.979}, "sites": [["Fe", "1a", 0, 0, 0], ["Ni", "1b", 0, 0, 0.5], ["Ni", "1d", 0.5, 0.5, 0.5], ["Ni", "2e", 0, 0.5, 0.5], ["Ni", "2f", 0, 0.5, 0], ["Ni", "8r", 0.2514, 0.2514, 0.2482], ["Si", "1c", 0.5, 0.5, 0]]}}, "values": {"formation_energy_eV_per_atom": -0.112, "energy_above_hull_meV_per_atom": 31, "cohesive_energy_eV_per_atom": 4.77, "band_gap_eV": 0.0, "states_at_fermi_level_per_eV_per_atom": 1.14, "unenhanced_sommerfeld_coefficient_mJ_per_K2_per_mol_of_atoms": 2.68, "density_g_per_cm3": 8.88, "volume_Å3_per_atom": 10.58, "magnetic_order": "ferromagnetic", "kind_of_order_is_decided_in_this_method": true, "net_moment_μB_per_formula_unit": 11.69, "dimensions_of_bonding": 3, "is_polar": false, "nearest_neighbours_Å": {"Ni–Ni": 2.45, "Ni–Si": 2.45, "Fe–Ni": 2.47}, "neighbours": {"Fe": "12 Ni at 2.47 Å [cuboctahedron]", "Ni1, Ni2 and Ni3": "12 Ni at 2.46 to 2.47 Å [cuboctahedron]", "Ni4": "8 Ni at 2.46 Å, 2 Fe at 2.47 Å and 2 Si at 2.47 Å [cuboctahedron]", "Ni5": "1 Si at 2.45 Å, 10 Ni at 2.45 to 2.48 Å and 1 Fe at 2.47 Å [cuboctahedron]", "Si": "12 Ni (8 at 2.45 and 4 at 2.47 Å) [cuboctahedron]"}, "shortest_distances_of_other_pairs_Å": {"Fe–Si": 3.49}, "lowest_mixture_of_other_formulas": [{"formula": "FeNi8", "space_group": "I4/mmm", "share_of_atoms": 0.562, "formation_energy_eV_per_atom": -0.06, "structure_is_from": "Alexandria"}, {"formula": "Ni3Si", "space_group": "Pm-3m", "share_of_atoms": 0.25, "formation_energy_eV_per_atom": -0.437, "structure_is_from": "the Materials Project"}, {"formula": "Ni", "share_of_atoms": 0.188}], "energy_above_that_mixture_meV_per_atom": 31}, "notes_on_the_results": {"notes": ["The relaxed crystal is itself among the listed phases, one from Alexandria."]}, "run_times": {"relaxation_and_ground_state": ["The learned potential PET-OMat, first guess at the structure, which DFT may not use (16 atoms): 9 s on 4 vCPUs (AMD EPYC).", "r²SCAN single point, 8 runs (16 atoms): from 12 s (245 k-points, light settings) to 17 s (256 k-points, spin-polarised, light settings) on 4 vCPUs (AMD EPYC), summing to 1.9 min.", "r²SCAN single point, 5 runs (spin-polarised): from 17 s (32 atoms, 100 k-points, light settings) to 1.9 min (64 atoms, 50 k-points, light settings) on 16 vCPUs (AMD EPYC), summing to 4.6 min.", "r²SCAN relaxation, 2 runs (spin-polarised): 18 s (16 atoms, 216 k-points, 5 steps) and 45 s (32 atoms, 128 k-points, 7 steps) on 16 vCPUs (AMD EPYC).", "r²SCAN single point, 3 runs (32 atoms, spin-polarised, light settings): from 26 s (5×5×5 k-mesh) to 43 s (128 k-points) on 16 vCPUs (AMD EPYC), summing to 1.8 min.", "r²SCAN single point with band energies (16 atoms, 1,280 k-points, bands at 144 k-points, spin-polarised): 44 s on 16 vCPUs (AMD EPYC).", "Together these used 2.3 vCPU-hours."]}}